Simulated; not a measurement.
{"material": "amorphous SiO₂/largely crystalline HfO₂ with an oxide layer of 75% Ce and 25% Dy", "family": "dipole layers between amorphous silica and largely crystalline hafnia", "design": {"dopant": "Ce", "codopant": "Dy", "share": 25}, "added_cations_1e14_per_cm2": {"Ce": 5.44, "Dy": 1.81}, "method": "Learned potentials made this structure. NEP89 quenched the two films, and PET-MAD relaxed them, and then, with every mass set to 25 u, melted the middle of the stack at 5000 K, held it at 3200 K for 4.5 ps, cooled it to 1400 K in 9 ps and then to 100 K, and relaxed it. r²SCAN in our DFT code at 500 eV (PAW, Γ point, dipole correction) then relaxed it for up to 12 steps, towards 0.12 eV/Å. Atoms tagged 0 stayed where the potentials put them, and those tagged 2 moved as one body. The undoped stacks' and crystalline oxides' values were calculated beforehand in our DFT code, with the same PAW files. A threshold shift is the vacuum step of a blank, which is the same stack with a layer of HfO₂, less this stack's. The learned potential is poor for open 4f shells, so it melted Y in place of Dy, and only the DFT relaxation tells the two apart. There Dy is trivalent, with its 4f electrons held in the core, so their levels are left out of the gap.", "check_against_measurements": "This method missed its check: for six elements, differences between mean shifts were 0.32 V off, where 0.25 was allowed and predicting no change gives 0.44. That supports a large change's direction, and not its size. The other quantities are unchecked. No measured shift was compared for Ce. Measured with Dy alone, in other stacks: about −0.25 V from a 1 nm cap, of which an unknown share reached the interface (Van Elshocht et al., Journal of Vacuum Science and Technology B 27, 209, 2009).", "limits": "There is no silicon channel, gate metal or fixed charge, and the layer was put at the interface by hand. The potentials have no explicit long-range electrostatics. PET-MAD's energies favour large dipoles more than r²SCAN's do, so it probably exaggerates differences between layers. The slab's free faces can set its gap. The melt's height is fixed by an assumed volume for each oxide, which the added thickness mostly repeats.", "note": "This is one small glass. Its step scatters from glass to glass by 0.6 to 1.2 V, depending on the layer, so only the mean of many is a prediction. A state's shares are as our DFT code divides it among the atoms, and another division would give other shares.", "caution": "Some of these results are doubtful; see the notes after them.", "zero_of_the_shifts": "The blank only adds HfO₂ to HfO₂, which should shift nothing, yet its vacuum step lies 0.26 ± 0.05 V from that of the stack with no layer, for an unknown cause. So the zero of these shifts is unsure by about that much, and those from the blank were mostly more negative than the measured ones.", "threshold_shift_of_all_cells_V": {"mean": -0.391, "standard_error": 0.057, "cells": 126, "mean_from_the_stack_with_no_layer": -0.13}, "r2SCAN": {"vacuum_step_hafnia_less_silica_eV": -0.516, "slab_gap_eV": 0.272, "highest_filled_state_shares": {"O": 0.95, "Si": 0.02, "Hf": 0.0, "Ce": 0.01, "Dy": 0.02}, "lowest_empty_state_shares": {"O": 0.03, "Si": 0.0, "Hf": 0.0, "Ce": 0.96, "Dy": 0.0}, "threshold_shift_V": -0.866, "largest_force_left_eV_per_angstrom": 0.104, "dopants": {"Ce": {"effective_coordination_number": 5.04, "oxygen_bond_angstrom": 2.208, "share_of_its_oxygens_on_Si": 0.52, "share_of_its_oxygens_on_Hf": 0.44}, "Dy": {"effective_coordination_number": 4.73, "oxygen_bond_angstrom": 2.236, "share_of_its_oxygens_on_Si": 0.64, "share_of_its_oxygens_on_Hf": 0.36}}, "Si_O_Si_bridges": 39, "oxygens_on_one_Si": 18, "O_O_bonds": 0}, "structure_from_the_learned_potentials": {"cell_angstrom": [10.5, 10.5, 30.0], "elements": "O O O O O O O O Si O Si O O O Si O Si O O Si O Si O O Si Si Si O O O Si O O O Si O Si O O O Si O O O O O O O O Si Si Si Si O Si O O O O Si O O Si O Si O Si O O O Si Si Hf O O Hf Hf O O O O Hf O O O O O Hf O Hf O O O O Hf O O Hf O Hf O Hf O O O O O O Hf O O O O Hf Hf Hf O Hf O O Hf O O O Hf O Hf O O O Hf Hf O O Hf O Hf O O O Hf O Hf O O O O O Ce Ce O O Ce O O O O O Dy O O Ce Dy Ce O Ce O", "tags": "00101010110110110010100000011110010101010110100010100010111100111010101121212222121221211112112121121212221122221211212211212212212211211112121111111111111111111111111", "positions_angstrom": [[5.346, 7.885, 5.8], [6.791, 5.822, 6.201], [7.987, 9.548, 10.423], [0.037, 2.566, 7.016], [5.656, 8.267, 17.038], [3.437, 4.273, 8.435], [9.95, 4.813, 9.976], [1.665, 0.792, 6.048], [3.113, 9.021, 11.308], [7.564, 1.543, 10.646], [1.586, 2.216, 6.81], [7.203, 4.871, 10.089], [2.083, 10.086, 10.58], [2.336, 8.826, 7.546], [8.378, 0.411, 9.74], [1.651, 3.282, 10.192], [7.77, 0.373, 6.648], [4.191, 5.452, 6.176], [2.508, 1.33, 14.639], [1.474, 7.513, 8.023], [6.136, 3.07, 11.934], [8.383, 5.905, 6.47], [7.542, 0.557, 8.244], [5.347, 9.317, 7.996], [9.937, 8.491, 6.26], [5.214, 8.133, 9.111], [2.143, 9.734, 6.185], [0.023, 2.018, 14.424], [8.595, 7.099, 11.369], [3.957, 8.396, 10.069], [0.583, 0.023, 11.098], [5.153, 6.782, 8.196], [8.458, 3.424, 8.335], [6.214, 0.586, 12.858], [2.932, 2.97, 9.25], [4.204, 9.649, 12.355], [5.375, 6.476, 6.598], [10.489, 6.931, 13.869], [8.534, 5.994, 8.095], [2.301, 8.031, 12.315], [9.028, 3.075, 6.837], [7.255, 6.645, 18.564], [8.201, 0.438, 16.281], [8.937, 9.77, 6.349], [10.129, 3.301, 12.025], [9.098, 7.178, 5.723], [3.725, 9.862, 5.744], [1.899, 6.135, 7.243], [10.001, 0.659, 9.93], [8.52, 4.809, 9.205], [7.472, 8.197, 11.169], [2.922, 4.879, 7.004], [5.168, 9.394, 6.368], [10.449, 7.977, 7.714], [1.145, 0.838, 13.971], [0.84, 8.941, 5.481], [6.414, 7.716, 10.059], [4.832, 5.945, 18.893], [0.941, 1.01, 12.332], [0.557, 4.134, 11.004], [6.382, 10.398, 5.935], [2.355, 1.893, 8.196], [2.682, 5.451, 16.809], [4.153, 2.342, 10.041], [7.033, 1.781, 12.248], [8.192, 1.866, 6.14], [5.613, 9.631, 13.148], [2.261, 3.598, 6.212], [1.464, 7.248, 9.594], [8.988, 4.465, 5.985], [9.552, 2.915, 13.457], [4.714, 9.408, 16.219], [3.978, 2.463, 24.094], [0.54, 1.131, 17.069], [2.689, 4.216, 24.464], [5.617, 7.823, 19.31], [1.313, 4.215, 22.994], [0.191, 9.466, 22.698], [7.97, 5.959, 22.504], [7.965, 9.46, 22.503], [4.302, 2.373, 18.704], [3.975, 9.463, 24.095], [7.642, 6.784, 15.735], [5.444, 5.964, 22.696], [5.129, 7.714, 24.515], [3.206, 8.984, 16.012], [2.717, 9.464, 22.512], [0.369, 0.725, 19.147], [4.116, 0.74, 20.622], [6.062, 6.138, 16.79], [6.814, 0.675, 20.871], [7.935, 7.712, 24.456], [6.869, 7.736, 20.89], [4.858, 0.371, 16.972], [1.312, 7.716, 22.996], [1.27, 5.294, 11.816], [2.684, 0.714, 24.466], [2.97, 9.438, 20.444], [1.704, 9.635, 18.851], [3.981, 5.963, 24.092], [1.589, 0.702, 20.878], [6.564, 4.215, 22.989], [6.847, 4.275, 20.663], [10.376, 7.716, 24.519], [5.131, 4.214, 24.517], [2.687, 7.716, 24.467], [9.924, 7.91, 16.72], [1.58, 4.311, 20.784], [9.224, 9.463, 24.087], [2.721, 5.967, 22.511], [0.193, 2.466, 22.698], [5.44, 9.466, 22.699], [4.392, 9.397, 19.027], [9.225, 2.465, 24.088], [5.494, 0.657, 19.073], [2.988, 2.442, 20.428], [5.127, 0.715, 24.519], [5.602, 3.936, 19.044], [7.934, 0.716, 24.452], [10.374, 0.715, 24.516], [0.306, 4.125, 19.07], [9.875, 5.945, 18.867], [7.936, 4.217, 24.465], [1.645, 7.641, 20.708], [6.557, 0.716, 22.987], [7.967, 2.473, 22.504], [8.285, 9.537, 20.421], [0.196, 5.967, 22.703], [10.378, 4.213, 24.518], [9.342, 4.204, 20.523], [1.31, 0.715, 22.994], [9.225, 5.963, 24.09], [9.396, 0.735, 20.668], [9.579, 2.402, 18.824], [6.559, 7.715, 22.986], [4.119, 4.143, 20.572], [3.106, 5.899, 20.358], [10.238, 4.128, 17.022], [6.339, 4.274, 17.225], [2.719, 2.462, 22.512], [8.329, 6.065, 20.29], [5.441, 2.466, 22.698], [8.204, 2.433, 20.407], [4.128, 7.634, 20.727], [9.074, 4.028, 14.509], [9.546, 9.635, 18.692], [6.666, 8.553, 12.542], [9.376, 7.792, 20.522], [9.762, 5.94, 15.488], [6.033, 3.188, 9.839], [1.657, 2.434, 18.937], [2.68, 3.866, 16.656], [0.443, 7.8, 18.743], [5.508, 9.413, 14.749], [1.532, 6.303, 16.017], [6.954, 9.546, 18.871], [6.88, 2.254, 18.896], [8.291, 1.945, 13.198], [1.831, 8.128, 14.574], [2.15, 5.729, 18.471], [4.112, 6.038, 16.292], [9.327, 2.255, 16.505], [2.78, 1.764, 16.71], [0.278, 7.17, 11.477], [0.7, 9.886, 14.445], [8.083, 8.969, 16.778], [10.316, 9.228, 11.619]]}, "structure_after_r2SCAN": {"cell_angstrom": [10.5, 10.5, 30.0], "elements": "O O O O O O O O Si O Si O O O Si O Si O O Si O Si O O Si Si Si O O O Si O O O Si O Si O O O Si O O O O O O O O Si Si Si Si O Si O O O O Si O O Si O Si O Si O O O Si Si Hf O O Hf Hf O O O O Hf O O O O O Hf O Hf O O O O Hf O O Hf O Hf O Hf O O O O O O Hf O O O O Hf Hf Hf O Hf O O Hf O O O Hf O Hf O O O Hf Hf O O Hf O Hf O O O Hf O Hf O O O O O Ce Ce O O Ce O O O O O Dy O O Ce Dy Ce O Ce O", "tags": "00101010110110110010100000011110010101010110100010100010111100111010101121212222121221211112112121121212221122221211212211212212212211211112121111111111111111111111111", "positions_angstrom": [[5.346, 7.885, 5.8], [6.791, 5.822, 6.201], [7.953, 9.662, 10.501], [0.037, 2.566, 7.016], [5.757, 8.475, 16.858], [3.437, 4.273, 8.435], [9.981, 4.879, 9.896], [1.665, 0.792, 6.048], [3.082, 9.049, 11.235], [7.597, 1.67, 10.591], [1.586, 2.216, 6.81], [7.221, 4.888, 10.116], [2.066, 10.07, 10.447], [2.336, 8.826, 7.546], [8.375, 0.467, 9.724], [1.665, 3.33, 10.174], [7.77, 0.373, 6.648], [4.191, 5.452, 6.176], [2.619, 1.543, 14.419], [1.474, 7.513, 8.023], [6.139, 3.14, 11.905], [8.383, 5.905, 6.47], [7.542, 0.557, 8.244], [5.347, 9.317, 7.996], [9.937, 8.491, 6.26], [5.214, 8.133, 9.111], [2.143, 9.734, 6.185], [0.112, 2.214, 14.216], [8.57, 7.15, 11.369], [3.976, 8.357, 10.078], [0.596, 0.063, 11.003], [5.153, 6.782, 8.196], [8.458, 3.424, 8.335], [6.21, 0.634, 12.66], [2.932, 2.97, 9.25], [4.129, 9.779, 12.26], [5.375, 6.476, 6.598], [10.539, 7.146, 13.77], [8.534, 5.994, 8.095], [2.314, 8.065, 12.263], [9.028, 3.075, 6.837], [7.441, 6.886, 18.308], [8.294, 0.627, 16.058], [8.937, 9.77, 6.349], [9.963, 3.24, 11.781], [9.098, 7.178, 5.723], [3.725, 9.862, 5.744], [1.899, 6.135, 7.243], [10.0, 0.686, 9.839], [8.52, 4.809, 9.205], [7.46, 8.249, 11.148], [2.922, 4.879, 7.004], [5.168, 9.394, 6.368], [10.449, 7.977, 7.714], [1.247, 1.037, 13.788], [0.84, 8.941, 5.481], [6.49, 7.766, 9.963], [5.017, 6.178, 18.606], [1.034, 1.123, 12.146], [0.52, 4.15, 10.959], [6.382, 10.398, 5.935], [2.355, 1.893, 8.196], [2.799, 5.651, 16.574], [4.168, 2.338, 10.035], [7.065, 1.85, 12.191], [8.192, 1.866, 6.14], [5.554, 9.718, 13.011], [2.261, 3.598, 6.212], [1.492, 7.246, 9.588], [8.988, 4.465, 5.985], [9.533, 3.032, 13.305], [4.758, 9.599, 16.095], [4.195, 2.702, 23.834], [0.69, 1.345, 16.824], [2.906, 4.455, 24.204], [5.811, 8.052, 19.088], [1.529, 4.454, 22.734], [0.407, 9.704, 22.438], [8.187, 6.197, 22.244], [8.181, 9.699, 22.243], [4.495, 2.625, 18.446], [4.191, 9.702, 23.835], [7.74, 7.037, 15.53], [5.66, 6.203, 22.437], [5.345, 7.952, 24.256], [3.242, 9.166, 15.969], [2.933, 9.702, 22.252], [0.555, 0.944, 18.91], [4.317, 0.994, 20.372], [6.138, 6.364, 16.552], [7.02, 0.913, 20.602], [8.151, 7.951, 24.196], [7.095, 7.973, 20.634], [4.957, 0.587, 16.764], [1.528, 7.955, 22.736], [1.138, 5.24, 11.913], [2.9, 0.952, 24.206], [3.158, 9.67, 20.195], [1.895, 9.876, 18.609], [4.197, 6.202, 23.832], [1.795, 0.95, 20.62], [6.78, 4.454, 22.729], [7.058, 4.515, 20.398], [10.592, 7.955, 24.26], [5.347, 4.453, 24.257], [2.903, 7.955, 24.208], [10.057, 8.129, 16.479], [1.785, 4.534, 20.521], [9.44, 9.702, 23.827], [2.937, 6.206, 22.251], [0.409, 2.705, 22.438], [5.656, 9.704, 22.439], [4.596, 9.632, 18.82], [9.442, 2.703, 23.828], [5.679, 0.902, 18.837], [3.183, 2.687, 20.165], [5.343, 0.954, 24.259], [5.805, 4.168, 18.797], [8.15, 0.955, 24.192], [10.59, 0.953, 24.256], [0.498, 4.352, 18.822], [10.057, 6.159, 18.574], [8.153, 4.456, 24.205], [1.857, 7.87, 20.429], [6.773, 0.954, 22.727], [8.184, 2.711, 22.244], [8.488, 9.767, 20.161], [0.412, 6.205, 22.443], [10.594, 4.452, 24.258], [9.553, 4.442, 20.276], [1.526, 0.954, 22.734], [9.441, 6.201, 23.83], [9.598, 0.965, 20.431], [9.771, 2.629, 18.596], [6.776, 7.954, 22.726], [4.334, 4.382, 20.322], [3.312, 6.129, 20.114], [10.385, 4.313, 16.774], [6.519, 4.521, 16.963], [2.935, 2.7, 22.252], [8.537, 6.303, 20.023], [5.657, 2.704, 22.439], [8.4, 2.669, 20.158], [4.339, 7.85, 20.494], [9.107, 4.212, 14.292], [9.734, 9.87, 18.432], [6.55, 8.566, 12.461], [9.599, 8.022, 20.232], [9.828, 6.091, 15.369], [5.979, 3.286, 9.853], [1.849, 2.656, 18.663], [2.805, 4.075, 16.375], [0.646, 8.024, 18.468], [5.479, 9.57, 14.604], [1.605, 6.51, 15.865], [7.138, 9.775, 18.616], [7.079, 2.494, 18.633], [8.262, 2.025, 13.212], [1.875, 8.325, 14.482], [2.336, 5.916, 18.234], [4.204, 6.264, 16.022], [9.43, 2.433, 16.32], [2.921, 1.976, 16.497], [0.266, 7.207, 11.471], [0.79, 10.106, 14.305], [8.207, 9.162, 16.567], [10.33, 9.304, 11.59]]}, "notes_on_the_results": {"known_limit": "Where our DFT code holds a lanthanide's 4f shell in the core, it uses pslibrary's PAW files with an added f projector. That projector was set by agreement with VASP, so a repeat in VASP isn't wholly independent. "}, "run_times": ["melt and quench of 2 cells with the learned potential PET-MAD, 64 runs (167 atoms): 2,269 to 6,037 s each on 4 vCPUs (AMD EPYC, Intel Xeon).", "r²SCAN relaxation in our DFT code, 127 runs (167 atoms): 453 to 4,989 s each on 16 vCPUs (AMD EPYC, Intel Xeon).", "HSE06 single point in our DFT code, 4 runs (167 atoms): 740 to 1,771 s each on 16 vCPUs (Intel Xeon).", "r²SCAN relaxation in our DFT code, with no result as it passed its time limit: 21,604 s on 16 vCPUs (Intel Xeon)."]}